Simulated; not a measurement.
{"formula": "UAu2In", "space_group": "Fm-3m", "property": "plasma frequency and Fermi velocity", "method": {"name": "r²SCAN", "program": "The DFT code and BoltzTraP2 26.3.1", "known_error": "In our tests on 28 metals, its plasma frequencies missed the measured ones by 13% in the median and were mostly too high, most of all in the magnets Fe and FeSn, at 1.7 and 2.6 times the measured."}, "notes": ["BoltzTraP2 interpolated the bands from 280 irreducible k-points. The sums over the Fermi surface are at 300 K, without spin–orbit coupling, averaged over magnetic domains. The plasma frequency is Drude's, unscreened. All electrons are taken to have one mean free path λ, which isn't calculated. Correlations that make electrons heavier are left out.", "In reality an actinide's 5f bands are much changed by spin–orbit coupling and by correlation, which are left out, so these figures are only a rough guide wherever those bands reach the Fermi level.", "These are the figures of the magnetic order that is given, and can change much with that order.", "The remaining notes are on the crystal's structure and ground state.", "A partly filled 5f shell has several states in r²SCAN, and a calculation can end in one that is up to 0.1 eV per atom above the lowest, with another gap and another ranking of the magnetic orders. In our tests, r²SCAN's volumes for metals with moments on uranium ran from 4% too small to 7% too large.", "DFT can miss strong correlation in the 5f bands of uranium, so the real states at the Fermi level may be quite different.", "r²SCAN can give a metal moments that are too large, or that the real one lacks, and can choose the wrong order."], "caution": "The crystal's structure or ground state is in some doubt; see the notes after the results.", "structure": {"cell": {"a": 7.054}, "sites": [["U", "4a", 0, 0, 0], ["Au", "8c", 0.25, 0.25, 0.25], ["In", "4b", 0.5, 0.5, 0.5]], "relaxed_in": "r²SCAN", "starting_structure": "a measured one from the Crystallography Open Database"}, "values": {"plasma_frequency_eV": 3.98, "rms_fermi_velocity_1e5_m_per_s": 4.82, "resistivity_times_mean_free_path_1e-16_ohm_m2": 15.8}, "ground_state": {"method": "r²SCAN", "program": "dft", "energy_above_hull_meV_per_atom": 0, "magnetic_order": "antiferromagnetic"}, "notes_on_the_results": {"notes": ["On their own k-mesh, these sums have 0.57 states per eV and atom at the Fermi level.", "The remaining notes are on the crystal's structure and ground state.", "The ground state's moments on uranium are the spins alone, without the orbital moments that spin–orbit coupling brings. The real moments on uranium, and their order, may be quite different, and in many such metals they vanish.", "In its magnetic order, a distortion strains the crystal by up to 1.8%, which is averaged out in the structure that is given.", "Spin–orbit coupling takes the ground state's density of states at the Fermi level from 0.58 to 0.69 per eV per atom."]}, "run_times": {"this_property": ["r²SCAN single point with band energies, 5 runs (8 atoms, 490 k-points, spin-polarised): from 19 s (bands at 54 k-points) to 43 s (bands at 280 k-points) on 16 vCPUs (AMD EPYC), summing to 2.8 min.", "BoltzTraP2, band interpolation and Boltzmann transport, 3 runs (8 atoms, 12 bands): from 9 s (280 irreducible k-points) to 10 s (126 irreducible k-points) on 4 vCPUs (AMD EPYC), summing to 29 s.", "Together these used 46 vCPU-minutes."]}}